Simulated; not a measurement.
{"formula": "CsSrNbS4", "space_group": "P2_1/m", "property": "band gap", "method": {"name": "HSE06, without phonons or spin–orbit coupling, but for the values that name the coupling", "program": "dft", "known_error": "In our tests on 150 semiconductors to which it gave 1 to 4 eV, HSE06 missed the measured gap by 0.3 eV on average, and was up to about 1 eV too narrow in ionic ones."}, "notes": ["HSE06's band edges were sought on its k-mesh, at points where the ground state's bands lie at or near their edges, and where its own levels pointed to a narrower gap. So a place that symmetry doesn't fix is usually taken from those bands, and is only rough.", "Coordinates of k are in the reciprocal axes of the conventional cell."], "structure": {"cell": {"a": 6.951, "b": 6.942, "c": 9.458, "beta": 108.31}, "sites": [["Cs", "2e", 0.2207, 0.25, 0.4348], ["Sr", "2e", 0.2694, 0.25, 0.9519], ["Nb", "2e", 0.7093, 0.25, 0.8229], ["S", "2e", 0.9058, 0.25, 0.0644], ["S", "2e", 0.9064, 0.25, 0.6709], ["S", "4f", 0.5047, 0.0068, 0.217]], "relaxed_in": "r²SCAN+rVV10", "starting_structure": "a calculated one from the Alexandria database"}, "values": {"band_gap_eV": 3.11, "gap_type": "indirect", "valence_top_at": "near k = (0.33, 0, 0.26)", "conduction_bottom_at": "Γ", "least_direct_gap_eV": 3.16, "least_direct_gap_at": "Γ", "band_gap_with_spin_orbit_eV": 3.11}, "ground_state": {"method": "r²SCAN+rVV10", "program": "dft", "energy_above_hull_meV_per_atom": 0, "band_gap_eV": 2.49, "magnetic_order": "none"}, "notes_on_the_results": {"notes": ["Spin–orbit coupling doesn't change the gap in r²SCAN on this structure, and so is taken not to change HSE06's."]}, "run_times": {"this_property": ["HSE06 single point with band energies (14 atoms, 24 k-points, bands at 6 k-points): 18 s on 16 vCPUs (Intel Xeon).", "r²SCAN single point, 2 runs (14 atoms): 18 s (24 k-points) and 37 s (90 k-points) on 4 vCPUs (Intel Xeon).", "r²SCAN single point with band energies (14 atoms, 24 k-points, bands at 76 k-points): 8 s on 16 vCPUs (AMD EPYC).", "r²SCAN single point with band energies, 2 runs (14 atoms, 24 k-points): 25 s (bands at 20 k-points) and 27 s (bands at 17 k-points) on 4 vCPUs (Intel Xeon).", "r²SCAN+SOC single point with band energies (14 atoms, 24 k-points, with a search for the band edges over many further k-points): 26 s on 16 vCPUs (Intel Xeon).", "Together these used 21 vCPU-minutes.", "Of these, the runs added for a study of the band edges with spin–orbit coupling (methods run: r²SCAN, r²SCAN+SOC) used 16 vCPU-minutes.", "A calculation may also rest on runs that weren't added for it."]}}